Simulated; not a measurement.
{"material": "amorphous Ge₂Sc₂O₇ on Si", "family": "amorphous insulators on silicon, germanium and other cubic channels", "design": {"channel": "Si", "host": "Sc", "guest": "Ge", "share": 0.5, "nitrogen": 0}, "what": "one cell of amorphous Ge₂Sc₂O₇", "formula": "Sc20Ge20O70", "method": "Quenched from the melt with the learned potential PET-MAD, which also gave the vibrations, and relaxed with its cell in r²SCAN (our DFT code). The gap with vibrations is from one snapshot, so its difference from the gap at rest is noisy. A gap is at Γ. It passes over one filled level for every 20 anions, and up to as many empty ones that are spread over fewer than ten atoms. The optical permittivity is from r²SCAN in VASP.", "check_against_measurements": {"summary": "This method failed its check, against internal photoemission from one group on 12 channels and photoemission from seven groups on silicon. Between channels, a change in the insulator's conduction edge over the channel's valence edge was 0.68 eV off (root mean square), where 0.5 was allowed and predicting no change gives 0.70. A change of insulator was 0.69 eV off for electrons, against 0.64, and 0.87 for holes, against 0.92. Without silica, both were about twice as far off as predicting no change. Against internal photoemission, the conduction edges of insulators other than silica lay 0.5 eV too low on silicon, on average, and 0.5 eV too high on germanium. Barriers for holes were 0.7 eV too high on average, and Al₂O₃'s and HfO₂'s on silicon 0.9 to 2.3 eV too high. Nine of the alloy channels weren't compared, SiGe among them. The channel's gap, which the barrier for electrons subtracts, is unchecked, as are the density, the permittivity and the bonds.", "properties": {}}, "caveats": ["By our own rule, a cell is partly crystallised if its cations' strongest Bragg peak is over half a perfect crystal's. Glassy ones have 0.15 to 0.4 of it, and some lie between.", "The hybrid's gaps of these glasses can miss those of real films by about 2 eV either way. Silica's is 9.9 eV against a measured 8.9 (Afanas'ev and Stesmans, 2000)."], "quench_ps": 14.4, "partly_crystallised": false, "density_g_cm3": 3.754, "optical_permittivity_zz": 3.258, "gap_ev": {"r2scan": 3.815, "hse06": 4.94, "dielectric_dependent_pbe0": 6.262, "dielectric_dependent_pbe0_with_vibrations": 5.811}, "cations": {"Ge": {"anions_around": 4.0, "median_bond_angstrom": 1.753}, "Sc": {"anions_around": 5.85, "median_bond_angstrom": 2.115}}, "largest_force_left_ev_angstrom": 0.054, "structure_from_learned_potential": {"lattice_angstrom": [[11.624, 0.0, 0.0], [0.0, 11.624, 0.0], [0.0, 0.0, 11.624]], "sites_fractional": [["O", 0.6686, 0.7925, 0.28], ["Sc", 0.3424, 0.7757, 0.3223], ["O", 0.8438, 0.7119, 0.0217], ["O", 0.2659, 0.4015, 0.8236], ["O", 0.4643, 0.8546, 0.4094], ["Sc", 0.6833, 0.389, 0.1926], ["Sc", 0.3767, 0.3278, 0.1077], ["Sc", 0.1233, 0.7544, 0.8798], ["Sc", 0.1231, 0.1592, 0.1197], ["O", 0.918, 0.4825, 0.0547], ["Ge", 0.1346, 0.3652, 0.7556], ["O", 0.7214, 0.5031, 0.5156], ["O", 0.2472, 0.0183, 0.0888], ["O", 0.7168, 0.2152, 0.1816], ["O", 0.45, 0.222, 0.4076], ["O", 0.8072, 0.368, 0.3232], ["Ge", 0.0278, 0.4048, 0.9943], ["O", 0.6633, 0.4071, 0.0207], ["O", 0.5953, 0.7369, 0.6408], ["O", 0.8966, 0.0918, 0.8375], ["Ge", 0.834, 0.4785, 0.4226], ["Ge", 0.4623, 0.7086, 0.7119], ["Ge", 0.3702, 0.3142, 0.5], ["O", 0.4693, 0.6368, 0.2875], ["O", 0.1351, 0.2211, 0.7167], ["O", 0.2568, 0.6465, 0.8808], ["O", 0.3087, 0.4763, 0.2044], ["Ge", 0.2204, 0.9984, 0.491], ["O", 0.1424, 0.458, 0.6381], ["O", 0.9758, 0.8728, 0.8809], ["Sc", 0.6095, 0.0876, 0.1267], ["Ge", 0.0236, 0.5255, 0.5793], ["O", 0.4891, 0.2421, 0.9838], ["O", 0.856, 0.0993, 0.4359], ["O", 0.4948, 0.5754, 0.7725], ["Sc", 0.3709, 0.0984, 0.9955], ["O", 0.9612, 0.863, 0.4241], ["Ge", 0.6277, 0.2887, 0.9373], ["O", 0.7001, 0.9103, 0.4718], ["O", 0.3056, 0.0277, 0.3708], ["Ge", 0.1731, 0.5362, 0.2488], ["O", 0.028, 0.2628, 0.0298], ["O", 0.0204, 0.4063, 0.8406], ["O", 0.2443, 0.2316, 0.2563], ["Sc", 0.5833, 0.5406, 0.9124], ["Ge", 0.2326, 0.1091, 0.7429], ["Ge", 0.8467, 0.6585, 0.8814], ["Ge", 0.2759, 0.5122, 0.9345], ["O", 0.59, 0.3577, 0.8111], ["O", 0.4458, 0.8225, 0.8076], ["O", 0.9927, 0.6531, 0.8438], ["Sc", 0.0667, 0.7517, 0.3268], ["O", 0.1558, 0.0223, 0.8409], ["Ge", 0.2068, 0.7402, 0.593], ["Sc", 0.8468, 0.1954, 0.2962], ["O", 0.7999, 0.7588, 0.7715], ["O", 0.0663, 0.6271, 0.1946], ["O", 0.2194, 0.8438, 0.4808], ["O", 0.3603, 0.8037, 0.1526], ["O", 0.9618, 0.4209, 0.4895], ["O", 0.881, 0.609, 0.3574], ["O", 0.1225, 0.8133, 0.0403], ["O", 0.389, 0.4557, 0.4436], ["Sc", 0.1127, 0.2733, 0.3728], ["Ge", 0.426, 0.4953, 0.3049], ["O", 0.0112, 0.0286, 0.0481], ["O", 0.7012, 0.1601, 0.9515], ["O", 0.0826, 0.0598, 0.4895], ["O", 0.2805, 0.0294, 0.6251], ["O", 0.1739, 0.8643, 0.2662], ["Sc", 0.9238, 0.8668, 0.067], ["O", 0.7427, 0.5585, 0.8362], ["Ge", 0.7674, 0.0351, 0.8938], ["Sc", 0.5659, 0.8601, 0.9192], ["O", 0.9153, 0.7878, 0.222], ["O", 0.8075, 0.7383, 0.5574], ["Sc", 0.8118, 0.7758, 0.3863], ["O", 0.2313, 0.2616, 0.4925], ["O", 0.1005, 0.4234, 0.3071], ["O", 0.5117, 0.9906, 0.0095], ["O", 0.164, 0.4732, 0.0309], ["Sc", 0.9471, 0.765, 0.6763], ["O", 0.4166, 0.3115, 0.6389], ["O", 0.3559, 0.1466, 0.8189], ["Ge", 0.5952, 0.9021, 0.3635], ["O", 0.768, 0.9545, 0.0228], ["Sc", 0.7172, 0.8701, 0.6408], ["O", 0.7142, 0.5631, 0.1916], ["O", 0.6042, 0.0195, 0.2753], ["O", 0.3435, 0.6875, 0.6155], ["O", 0.5827, 0.6978, 0.9984], ["O", 0.0873, 0.6596, 0.5291], ["Sc", 0.4219, 0.3138, 0.8008], ["Ge", 0.2298, 0.8739, 0.1255], ["Sc", 0.7298, 0.6073, 0.6504], ["Ge", 0.0151, 0.0177, 0.8965], ["O", 0.9113, 0.5806, 0.6569], ["Ge", 0.9412, 0.9951, 0.4975], ["O", 0.4407, 0.1542, 0.1746], ["O", 0.1279, 0.7986, 0.7053], ["O", 0.2257, 0.6444, 0.3441], ["O", 0.2652, 0.2339, 0.0293], ["O", 0.8954, 0.9388, 0.6313], ["Sc", 0.8886, 0.6103, 0.1647], ["Ge", 0.3642, 0.1515, 0.3059], ["O", 0.4116, 0.4637, 0.9812], ["O", 0.0118, 0.1841, 0.2618], ["Sc", 0.5967, 0.6801, 0.1726], ["O", 0.6754, 0.9598, 0.7999], ["O", 0.5137, 0.3979, 0.2294]]}, "structure_after_r2scan": {"lattice_angstrom": [[10.982, -0.115, 0.214], [-0.115, 11.649, -0.037], [0.214, -0.037, 12.008]], "sites_fractional": [["O", 0.6738, 0.8044, 0.2788], ["Sc", 0.3543, 0.7844, 0.3291], ["O", 0.8501, 0.7044, 0.0155], ["O", 0.2494, 0.3834, 0.8347], ["O", 0.4684, 0.8955, 0.3979], ["Sc", 0.7096, 0.397, 0.1688], ["Sc", 0.3811, 0.3218, 0.1174], ["Sc", 0.1565, 0.7566, 0.8737], ["Sc", 0.1178, 0.1564, 0.135], ["O", 0.8931, 0.4549, 0.0891], ["Ge", 0.1096, 0.3571, 0.7709], ["O", 0.7129, 0.4924, 0.5149], ["O", 0.2575, 0.0283, 0.0971], ["O", 0.7187, 0.2236, 0.1612], ["O", 0.4413, 0.2325, 0.4171], ["O", 0.7965, 0.3589, 0.3237], ["Ge", 0.0073, 0.387, 0.0105], ["O", 0.6628, 0.4046, 0.0048], ["O", 0.5902, 0.7191, 0.6555], ["O", 0.9151, 0.062, 0.8403], ["Ge", 0.828, 0.4707, 0.4163], ["Ge", 0.4505, 0.6824, 0.7264], ["Ge", 0.3525, 0.3344, 0.4914], ["O", 0.4729, 0.6452, 0.2939], ["O", 0.1163, 0.2151, 0.7232], ["O", 0.2595, 0.6181, 0.8623], ["O", 0.3124, 0.4886, 0.1961], ["Ge", 0.2213, 0.9994, 0.5044], ["O", 0.13, 0.4472, 0.6566], ["O", 0.0093, 0.8626, 0.9212], ["Sc", 0.6031, 0.0978, 0.1185], ["Ge", 0.0203, 0.5162, 0.5862], ["O", 0.5011, 0.2267, 0.0094], ["O", 0.8466, 0.0971, 0.4445], ["O", 0.4915, 0.5462, 0.7775], ["Sc", 0.3577, 0.1085, 0.9702], ["O", 0.9605, 0.8612, 0.4158], ["Ge", 0.6297, 0.2794, 0.9309], ["O", 0.7037, 0.9002, 0.4751], ["O", 0.2838, 0.0402, 0.3763], ["Ge", 0.1687, 0.5455, 0.2409], ["O", 0.0166, 0.2445, 0.0354], ["O", 0.9906, 0.3954, 0.8617], ["O", 0.2414, 0.2444, 0.2594], ["Sc", 0.5818, 0.5439, 0.929], ["Ge", 0.2377, 0.1236, 0.7431], ["Ge", 0.8521, 0.6665, 0.8738], ["Ge", 0.2658, 0.4953, 0.9375], ["O", 0.601, 0.3274, 0.8008], ["O", 0.4278, 0.8006, 0.8127], ["O", 0.0046, 0.6599, 0.8285], ["Sc", 0.0693, 0.7668, 0.3003], ["O", 0.1832, 0.0412, 0.8633], ["Ge", 0.2135, 0.7407, 0.5944], ["Sc", 0.8134, 0.1766, 0.3], ["O", 0.8076, 0.7731, 0.7774], ["O", 0.0724, 0.6396, 0.1749], ["O", 0.2345, 0.8446, 0.486], ["O", 0.4258, 0.828, 0.1716], ["O", 0.9665, 0.4243, 0.481], ["O", 0.8699, 0.6015, 0.3474], ["O", 0.241, 0.8074, 0.0068], ["O", 0.3757, 0.4691, 0.427], ["Sc", 0.0872, 0.2921, 0.3671], ["Ge", 0.433, 0.5005, 0.2948], ["O", 0.0053, 0.0222, 0.0655], ["O", 0.7146, 0.1555, 0.9442], ["O", 0.0758, 0.0515, 0.5133], ["O", 0.288, 0.04, 0.6294], ["O", 0.2055, 0.8596, 0.2461], ["Sc", 0.8977, 0.8681, 0.0695], ["O", 0.7382, 0.5668, 0.8374], ["Ge", 0.7646, 0.0259, 0.8835], ["Sc", 0.5522, 0.8596, 0.9175], ["O", 0.9111, 0.7891, 0.2146], ["O", 0.8049, 0.7237, 0.561], ["Sc", 0.8054, 0.7635, 0.3953], ["O", 0.2042, 0.2848, 0.4869], ["O", 0.0803, 0.4301, 0.2806], ["O", 0.4926, 0.9928, 0.9994], ["O", 0.1449, 0.4694, 0.0341], ["Sc", 0.9528, 0.7556, 0.6708], ["O", 0.4065, 0.3478, 0.6212], ["O", 0.3675, 0.178, 0.8047], ["Ge", 0.6164, 0.925, 0.3571], ["O", 0.7445, 0.9396, 0.0056], ["Sc", 0.7113, 0.8591, 0.6435], ["O", 0.6993, 0.5772, 0.1748], ["O", 0.6668, 0.0397, 0.2727], ["O", 0.3446, 0.668, 0.6175], ["O", 0.5733, 0.7027, 0.9956], ["O", 0.0856, 0.6556, 0.5504], ["Sc", 0.4293, 0.3545, 0.7724], ["Ge", 0.2897, 0.8845, 0.1179], ["Sc", 0.7187, 0.5877, 0.6506], ["Ge", 0.0339, 0.0115, 0.9201], ["O", 0.8993, 0.5644, 0.6649], ["Ge", 0.9296, 0.9884, 0.4976], ["O", 0.4488, 0.1503, 0.1982], ["O", 0.1403, 0.8109, 0.7049], ["O", 0.2115, 0.6527, 0.3411], ["O", 0.2615, 0.2364, 0.0371], ["O", 0.8905, 0.925, 0.6275], ["Sc", 0.8829, 0.6146, 0.1609], ["Ge", 0.3566, 0.1607, 0.3172], ["O", 0.4096, 0.4527, 0.9808], ["O", 0.9946, 0.1818, 0.269], ["Sc", 0.585, 0.7077, 0.167], ["O", 0.6637, 0.9588, 0.7927], ["O", 0.5231, 0.4006, 0.2242]]}, "run_times": ["r²SCAN and HSE06 on the channel's crystal in our DFT code (8 atoms): 26 s on 16 vCPUs (Intel Xeon).", "melt, quench and vibrations of the glass with PET-MAD, 6 runs (110 atoms): 2,510 to 2,590 s each on 4 vCPUs (AMD EPYC).", "r²SCAN relaxation of the glass in our DFT code, 6 runs (110 atoms): 174 to 908 s each on 16 vCPUs (AMD EPYC, Intel Xeon).", "levels of the glass in our DFT code, once with HSE06 and twice with dielectric-dependent PBE0, 6 runs (110 atoms): 329 to 1,428 s each on 16 vCPUs (AMD EPYC).", "melt and quench of the insulator on the channel with PET-MAD, 10 runs (225 atoms): 663 to 1,598 s each on 16 vCPUs (AMD EPYC, Intel Xeon).", "r²SCAN relaxation of the stack in our DFT code, 10 runs (225 atoms): 135 to 292 s each on 16 vCPUs (AMD EPYC, Intel Xeon)."]}